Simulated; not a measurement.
{"material": "amorphous Ge₁₉S₅₉Te₂₂", "family": "infrared chalcogenide glasses", "design": {"base": "S", "second": "Ge", "second_percent": 19, "third": "Te", "third_percent": 22, "fourth": null, "fourth_percent": 0}, "nominal_atomic_percent": {"Ge": 19.0, "S": 59.0, "Te": 22.0}, "method": "One cell of this glass, which learned potentials quenched from the melt and DFT then relaxed. One cell's values scatter about the glass's. The melts were cooled under a load, which was chosen to bring six trial glasses near their measured densities. So fast a quench leaves more disorder than a real glass has, and the composition may really crystallise or unmix. VASP then calculated the cells in r²SCAN+rVV10 at one k-point, without spin. A cell counts as relaxed if no force is over 0.15 eV/Å. A learned potential proposes how the ions follow a strain or a field, and directions in which it slides are pinned. That can leave one cell's modulus a fifth too high. The moduli are Voigt's averages, an upper bound. Neighbours are counted within 0.4 Å of the sum of their covalent radii but not across four-membered rings, and their means are over the atoms. The mean bond length averages each kind of bond's median. The formation energy is from the elements' crystals and molecules, whose runs had their own cutoff and k-meshes, with no correction. The electrons' responses are plain r²SCAN's. The spectrum is of independent electrons on a finer mesh, with the empty bands raised by HSE06's shift. Tauc's line is fitted where α is 100,000 to 400,000 per cm. The index is at 1550 nm, from that spectrum alone. The index leaves out the defects' absorption, below the Tauc gap or under 0.25 eV in r²SCAN. A nearly gapless cell's index can be a fifth from the others'.", "check_against_measurements": {"summary": "Against measurements on chalcogenide films and glasses, this method's mean error, and its root-mean-square error in a change, were: density 3% low and 4% (32 cases, and 1 with no value); Young's modulus 14% low and 20% (32 cases); index 7% high and 11% (18 cases); dielectric constant κ 4% high and 24% (8 cases, and 2 with no value); Tauc gap 22% low and 29% (27 cases). Over amorphous materials of all sorts, they were 1% high and 2% for 50 bond lengths, and 1% high and 13% for 53 coordination numbers. Between like materials the Tauc gap did no better than predicting no change. There were too few cases to judge dielectric constant κ. No formation energy or thermal conductivity was compared.", "properties": {"density": {"bar": "met", "least_change_taken_as_resolved": "10%"}, "Young's modulus": {"bar": "missed, with an error in a change of 20%, against a bar of 13% and 44% for predicting no change", "least_change_taken_as_resolved": "22%"}, "refractive index": {"bar": "missed, with an error in a change of 11%, against a bar of 3.5% and 22% for predicting no change", "least_change_taken_as_resolved": "13%"}, "mean bond length": {"bar": "missed, with an error in a change of 2.7% among films, against a bar of 2% and 22% for predicting no change", "least_change_taken_as_resolved": "4%"}, "mean coordination number": {"bar": "missed, with an error in a change of 13% (15% among films), against a bar of 10% and 69% for predicting no change", "least_change_taken_as_resolved": "17%"}}, "failed": {"Tauc gap, between like materials": "an error in a change of 29%, against a bar of 9% and 24% for predicting no change"}}, "atoms_in_the_cell": {"Ge": 19, "S": 59, "Te": 22}, "density_g_per_cm3": 3.457, "youngs_modulus_gpa": 16.367, "mean_coordination": 2.44, "mean_bond_length_angstrom": 2.326, "formation_energy_ev_per_atom": -0.124, "static_dielectric_constant": 9.462, "refractive_index": 2.512, "tauc_gap_ev": 1.402, "bulk_modulus_gpa": 11.846, "shear_modulus_gpa": 6.445, "electronic_dielectric_constant": 6.212, "hse06_gap_between_levels_at_gamma_ev": 1.416, "failures": [], "structure_from_the_learned_potential": {"cubic_cell_side_angstrom": 14.243, "positions_angstrom": {"Ge": [[7.457, 11.665, 4.984], [4.062, 11.632, 2.365], [2.99, 1.989, 10.748], [3.92, 7.581, 13.826], [11.449, 5.252, 12.603], [4.143, 4.516, 1.121], [6.24, 8.115, 11.428], [3.877, 12.368, 5.138], [12.201, 9.064, 7.672], [12.003, 10.08, 4.462], [3.407, 3.285, 7.601], [3.59, 14.161, 8.083], [8.651, 5.627, 10.63], [4.584, 8.615, 9.123], [6.629, 2.166, 1.389], [1.296, 8.773, 8.647], [0.455, 8.304, 5.426], [8.67, 3.038, 13.129], [3.158, 6.67, 6.75]], "S": [[1.448, 2.734, 1.748], [8.565, 2.205, 4.112], [10.889, 3.13, 13.145], [1.761, 6.591, 8.489], [7.732, 3.683, 11.211], [8.858, 8.96, 3.546], [4.514, 2.348, 0.769], [13.506, 9.034, 9.523], [5.137, 5.092, 3.04], [8.085, 7.154, 12.198], [10.126, 8.858, 8.295], [7.578, 9.428, 5.091], [0.268, 1.128, 4.643], [1.387, 9.829, 6.714], [4.758, 1.551, 7.136], [10.66, 4.722, 2.986], [2.833, 9.799, 9.879], [1.893, 4.675, 1.25], [14.139, 0.36, 2.813], [5.316, 9.18, 13.144], [4.644, 8.345, 6.931], [13.22, 9.482, 12.922], [9.886, 11.047, 14.059], [12.176, 3.085, 8.098], [4.916, 5.6, 13.585], [6.481, 9.601, 9.788], [2.715, 11.385, 0.613], [6.63, 1.817, 3.599], [4.776, 1.007, 11.62], [10.772, 0.811, 1.403], [1.914, 0.622, 9.355], [8.043, 0.882, 12.886], [13.168, 0.226, 10.026], [11.258, 11.689, 3.152], [3.585, 3.854, 9.76], [4.8, 6.77, 10.402], [4.034, 13.654, 3.311], [3.451, 8.06, 1.718], [1.623, 2.458, 12.446], [12.941, 7.318, 6.427], [1.325, 3.221, 6.936], [1.95, 7.44, 12.779], [7.494, 0.279, 0.53], [2.357, 13.051, 6.586], [4.874, 12.712, 9.219], [7.41, 12.327, 2.82], [1.992, 6.806, 4.831], [9.193, 12.609, 6.068], [3.317, 10.475, 4.122], [6.19, 10.97, 1.864], [4.526, 4.934, 6.586], [12.338, 10.967, 6.484], [13.988, 9.39, 3.622], [7.851, 6.013, 8.588], [10.859, 5.708, 10.505], [10.601, 8.29, 4.335], [5.745, 12.164, 6.316], [7.884, 3.892, 0.771], [13.663, 5.295, 12.444]], "Te": [[12.532, 5.926, 1.914], [10.479, 12.125, 10.012], [1.681, 3.176, 4.407], [12.102, 10.73, 1.021], [12.03, 3.277, 4.312], [12.622, 0.728, 7.754], [0.478, 8.349, 0.24], [9.869, 10.048, 11.922], [2.514, 13.732, 14.216], [4.024, 12.964, 11.587], [5.569, 7.437, 2.697], [13.945, 3.229, 11.182], [10.772, 7.003, 0.146], [10.213, 3.389, 6.694], [9.871, 6.376, 7.342], [12.894, 2.108, 1.568], [10.006, 0.248, 3.6], [14.227, 11.428, 11.74], [7.708, 12.818, 9.631], [8.37, 0.131, 7.519], [11.124, 0.227, 11.378], [14.077, 13.577, 13.379]]}}, "structure_relaxed_by_dft": {"cubic_cell_side_angstrom": 14.293, "positions_angstrom": {"Ge": [[7.429, 11.673, 5.014], [4.006, 11.566, 2.46], [2.956, 2.039, 10.789], [3.95, 7.655, 13.942], [11.45, 5.344, 12.476], [4.172, 4.516, 1.121], [6.212, 8.146, 11.471], [3.872, 12.331, 5.248], [12.148, 9.182, 7.887], [11.974, 9.991, 4.501], [3.456, 3.256, 7.588], [3.662, 14.2, 8.184], [8.565, 5.64, 10.623], [4.547, 8.651, 9.162], [6.703, 2.191, 1.38], [1.275, 8.836, 8.72], [0.298, 8.235, 5.593], [8.785, 3.047, 13.145], [3.086, 6.653, 6.84]], "S": [[1.541, 2.667, 1.678], [8.635, 2.179, 4.139], [11.015, 3.219, 13.126], [1.742, 6.633, 8.635], [7.774, 3.647, 11.248], [8.818, 8.937, 3.603], [4.568, 2.345, 0.777], [13.584, 9.171, 9.657], [5.074, 5.121, 3.082], [8.031, 7.131, 12.234], [10.184, 9.262, 8.796], [7.531, 9.432, 5.136], [0.419, 1.095, 4.667], [1.304, 9.83, 6.75], [4.835, 1.523, 7.184], [10.761, 4.531, 2.699], [2.834, 9.913, 9.882], [1.922, 4.638, 1.238], [0.029, 0.294, 2.882], [5.346, 9.244, 13.207], [4.57, 8.349, 6.967], [13.421, 9.692, 12.996], [10.066, 10.954, 14.063], [12.522, 3.328, 7.762], [4.962, 5.674, 13.684], [6.462, 9.615, 9.81], [2.636, 11.407, 0.699], [6.687, 1.851, 3.598], [4.745, 1.081, 11.714], [10.821, 0.855, 1.417], [1.936, 0.612, 9.41], [8.101, 0.896, 12.934], [13.162, 0.372, 10.015], [11.275, 11.613, 3.173], [3.591, 3.867, 9.739], [4.694, 6.837, 10.499], [4.014, 13.598, 3.395], [3.52, 8.151, 1.794], [1.502, 2.577, 12.398], [12.813, 7.355, 6.682], [1.41, 3.197, 6.845], [1.983, 7.492, 12.876], [7.585, 0.307, 0.538], [2.396, 13.047, 6.726], [4.973, 12.798, 9.342], [7.323, 12.305, 2.846], [1.821, 6.716, 4.983], [9.214, 12.633, 6.023], [3.286, 10.425, 4.242], [6.13, 10.918, 1.919], [4.539, 4.979, 6.637], [12.298, 10.962, 6.485], [13.931, 9.196, 3.7], [7.561, 5.884, 8.648], [10.763, 5.748, 10.378], [10.521, 8.223, 4.455], [5.759, 12.149, 6.413], [7.954, 3.916, 0.729], [13.658, 5.541, 12.185]], "Te": [[12.508, 5.961, 1.692], [10.646, 12.098, 9.999], [1.9, 3.095, 4.326], [12.252, 10.825, 1.003], [12.299, 3.37, 4.105], [12.678, 0.94, 7.739], [0.511, 8.398, 0.264], [10.216, 9.99, 11.872], [2.669, 13.761, 0.089], [4.063, 13.076, 11.733], [5.646, 7.421, 2.698], [14.007, 3.448, 11.01], [10.738, 7.089, 14.258], [10.31, 3.656, 6.649], [9.41, 6.195, 7.134], [13.01, 2.035, 1.629], [10.015, 0.23, 3.58], [0.156, 11.604, 11.799], [7.849, 12.784, 9.637], [8.442, 0.062, 7.529], [11.163, 0.176, 11.408], [0.003, 13.709, 13.46]]}}, "run_times": ["melt and quench on a learned NEP in LAMMPS, and an anneal on PET-MAD-S 1.6, 6 runs (100 atoms): 1,039 to 1,087 s each on 4 vCPUs (AMD EPYC).", "r²SCAN+rVV10 relaxation in VASP, 6 runs (100 atoms): 449 to 2,054 s each on 16 vCPUs (AMD EPYC).", "r²SCAN response to a field in VASP, 3 runs (100 atoms): 2,419 to 14,210 s each on 16 vCPUs (AMD EPYC).", "r²SCAN+rVV10 force constants in VASP, 3 runs (100 atoms): 641 to 813 s each on 16 vCPUs (AMD EPYC, Intel Xeon).", "r²SCAN+rVV10 elastic constants in VASP, 5 runs (100 atoms): 956 to 1,256 s each on 16 vCPUs (AMD EPYC, Intel Xeon).", "HSE06 levels in VASP, 4 runs (100 atoms): 175 to 265 s each on 16 vCPUs (AMD EPYC, Intel Xeon).", "r²SCAN optical spectrum in VASP, 4 runs (100 atoms): 658 to 780 s each on 16 vCPUs (AMD EPYC).", "r²SCAN response to a field in VASP, with no result: 4,013 s on 16 vCPUs (Intel Xeon).", "r²SCAN+rVV10 elastic constants in VASP, with no result: 1,436 s on 16 vCPUs (Intel Xeon)."]}